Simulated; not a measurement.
{"formula": "CaLaAsTe", "space_group": "R3m", "property": "relaxed structure and formation energy", "method": {"name": "r²SCAN+rVV10", "program": "dft", "known_error": "On compounds with a large volume per atom in our tests, it missed measured formation enthalpies by 0.06 eV per atom and volumes by 1.7% on average. Its competing phases and elements may have used any of our builds. Put on one zero, their energies agreed within 0.13 meV per atom in nine of ten, but about one magnetic run in fifty ended in another state."}, "notes": ["A learned potential took the relaxation's first steps, and DFT finished it. No distortion of lower symmetry was looked for, except any that an order of spins or orbitals brings, so the crystal may be unstable against one.", "The values with spin–orbit coupling rest on a further run, with no atom moved. All the others leave it out.", "The hull is built from a list of measured and predicted phases of these elements, in the same method. Most of those were relaxed by a learned potential and then loosely by DFT, which in a few left the potential's cell as it was.", "Our list of phases has no other structure of this formula, so none was compared.", "Without spin–orbit coupling, a narrow gap in r²SCAN+rVV10 of a compound of Sb, Te, Hg or Tl can be too wide as well as too narrow.", "With spin–orbit coupling a gap in r²SCAN+rVV10 is usually too narrow, so it needn't be nearer the real one than the gap without."], "values": {"formation_energy_eV_per_atom": -1.827, "energy_above_hull_meV_per_atom": 53, "cohesive_energy_eV_per_atom": 4.83, "band_gap_eV": 1.04, "gap_is_direct": false, "least_direct_gap_eV": 1.61, "density_g_per_cm3": 5.14, "volume_Å3_per_atom": 30.79, "magnetic_order": "none", "formation_energy_with_spin_orbit_eV_per_atom": -1.825, "band_gap_with_spin_orbit_eV": 0.87, "least_direct_gap_with_spin_orbit_eV": 1.53, "dimensions_of_bonding": 3, "is_polar": true, "nearest_neighbours_Å": {"La–As": 3.0, "Ca–As": 3.05, "Ca–Te": 3.2}, "neighbours": {"Ca": "3 As at 3.05 Å and 3 Te at 3.20 Å [CaAs₃Te₃ octahedron]", "La": "3 As at 3.00 Å and 3 Te at 3.30 Å [LaAs₃Te₃ octahedron, angles 84 to 95°]", "As": "3 La at 3.00 Å and 3 Ca at 3.05 Å", "Te": "3 Ca at 3.20 Å and 3 La at 3.30 Å"}, "lowest_mixture_of_other_formulas": [{"formula": "LaAs", "space_group": "Fm-3m", "share_of_atoms": 0.5, "formation_energy_eV_per_atom": -1.834, "structure_is_from": "the Materials Project"}, {"formula": "CaTe", "space_group": "Fm-3m", "share_of_atoms": 0.5, "formation_energy_eV_per_atom": -1.927, "structure_is_from": "the Materials Project"}], "energy_above_that_mixture_meV_per_atom": 53}, "structure": {"cell": {"a": 4.428, "c": 21.755}, "sites": [["Ca", "3a", 0, 0, 0], ["La", "3a", 0, 0, 0.4823], ["As", "3a", 0, 0, 0.7434], ["Te", "3a", 0, 0, 0.2449]], "relaxed_in": "r²SCAN+rVV10", "before_relaxation": {"source": "a calculated one from the Alexandria database", "space_group": "R3m", "cell": {"a": 4.452, "c": 21.869}, "sites": [["Ca", "3a", 0, 0, 0], ["La", "3a", 0, 0, 0.4822], ["As", "3a", 0, 0, 0.7438], ["Te", "3a", 0, 0, 0.2443]]}}, "notes_on_the_results": {"notes": ["Through its 3 As and 3 Te, Ca shares edges with 6 Ca and 6 La, and corners with 6 La. Through its 3 As and 3 Te, La shares edges with 6 Ca and 6 La, and corners with 6 Ca.", "The formation energy is relative to fcc Ca, double hcp La, grey As and trigonal Te.", "No moments survive from a start with parallel spins.", "The band gap is indirect, from Γ to the zone-boundary point k = (0, 0.5, 1). The least direct gap lies at the zone-boundary point k = (0, 0.5, 1). Here k is in the reciprocal axes of the conventional cell."]}, "run_times": {"relaxation_and_ground_state": ["The learned potential PET-MAD, first guess at the structure, which DFT may not use (4 atoms): 12 s on 4 vCPUs (Intel Xeon).", "r²SCAN+rVV10 single point, 3 runs (4 atoms): from 5 s (49 k-points) to 10 s (338 k-points) on 4 vCPUs (AMD EPYC), summing to 22 s.", "r²SCAN+rVV10 relaxation (4 atoms, 108 k-points, 5 steps): 11 s on 4 vCPUs (AMD EPYC).", "r²SCAN+rVV10 single point with band energies, 2 runs (4 atoms, 108 k-points): 7 s (bands at 8 k-points) and 13 s (bands at 69 k-points) on 4 vCPUs (AMD EPYC).", "r²SCAN+rVV10+SOC single point with band energies (4 atoms, 49 k-points, bands at 10 k-points): 13 s on 4 vCPUs (AMD EPYC).", "r²SCAN+rVV10+SOC single point with band energies (4 atoms, 49 k-points, with a search for the band edges over many further k-points): 8 s on 16 vCPUs (AMD EPYC).", "Together these used 7.3 vCPU-minutes."]}}